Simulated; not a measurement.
{"film": "amorphous In–Zn oxide (In:Zn = 1:3)", "defect": "one added H", "method": "Plane-wave PAW DFT in VASP 6.6.1, with the potentials In_d, Ga_d_GW, Zn, O and H, at 450 eV, in a periodic amorphous cell of about 72 metal atoms, made self-consistent at the one k-point (¼, ¼, ¼). Each run begins with a rough one in PBEsol, which in a charged cell gives a BRMIX warning, as it starts from neutral atoms. Every run is a single point at a structure that r²SCAN relaxed in our DFT code, in a cell that a learned potential had quenched. A defect's structure is a minimum from a search about one site. It needn't be the lowest there, nor its charge the stable one. The cell has one defect for about 100 O, and a uniform background cancels any charge. Its O are matched to the perfect film's by the least movement, which also names any vacant site, and a distance from the defect is from the nearest of that site and its H. r²SCAN and LAK are meta-GGAs, and HSE06 is a screened hybrid. A quadrupole coupling, as NMR sees it, is C_Q = eQV_zz/h, where V_zz is the largest principal value in size of the electric field gradient at the nucleus, with the atoms at rest and no spin. η is that tensor's asymmetry, from 0 to 1, and near 1 the sign of C_Q means little. Q is 2.85783 for ²H, −25.58 for ¹⁷O, 772 for ¹¹⁵In, 107 for ⁷¹Ga and 122 for ⁶⁷Zn, in mb (Pyykkö, Mol. Phys. 116, 1328, 2018), the last good to 8%. The cores are frozen, so their polarisation is left out. The atoms described are any H, any hydroxyl's O, the nearest metal to any H on metal and, where electrons are trapped, the nearby metal or pair of metals whose spheres gain most s electrons in r²SCAN. Beside an H, those must also match the metals that hold the electrons in our DFT code. If that leaves no O or no metal, the most changed one is added, which is that within 4 Å whose 1s level the defect moves most, up or down. In, Ga and Zn count as bonded to O within 2.65, 2.35 and 2.5 Å, and to H within 2.45, 2.2 and 2.25, and H to O within 1.3.", "film's_making": "The film is modelled by 7 cubic, periodic and stoichiometric cells of 153 atoms, with no surface and no hydrogen of their own. A learned potential cooled each from a melt, at 30 K/ps from 1,900 to 700 K, at no pressure. Most compositions were cooled more slowly, but those like this one then tend to crystallise. 3 more of this film's cells were dropped for beginning to crystallise. r²SCAN relaxed the cells to zero pressure, though a cube keeps a shear stress of about 1 GPa, and aged them: it put a vacancy (neutral, and +2) or a proton at each O, or a hydride beside each metal atom, relaxed, undid that and relaxed again, and kept any form that was over 0.04 eV lower with no O–O or metal–metal bond. A wider search can still find lower ones. A sputtered or ALD film isn't made so, and its structure may differ.", "known_errors": "Against PySCF's r²SCAN with all electrons in 11 small molecules, the gradients at In, Ga and Zn were on average 10 to 12% too small with the usual potentials, and 2 to 4% with semicore ones, which free the next s and p shells. With either they were about 4% too small at O, and 3% too large at H. In four cells of amorphous InGaZnO₄, semicore potentials raised In's by 10%, Ga's by 9% and Zn's by 4%. No value here is corrected for that. In five defects' cells with the usual potentials, a cutoff of 600 eV or four k-points moved an element's in r²SCAN by under 1% on average. No larger cell was tried, and no second code has repeated a film.", "lab_check": "Against seven measured couplings of Zn, Ga and O in crystalline oxides and hydroxides, r²SCAN's median miss was 20%, which misses our bar of 15%, LAK's 20% and HSE06's 18%. r²SCAN's were 20 to 26% too small at three Ga, 43% at the one Zn, and up to 17% too large at three O. With semicore potentials, which we tried afterwards, its median miss was 18%. We found none at In or H, or in a film.", "series": "Quadrupole couplings: added H atoms in amorphous In–Zn oxide (In:Zn = 1:3)", "cell": {"name": "cell 3, site 77", "atoms_with_no_defect": "In18 Zn54 O81", "side_Å": 12.39, "film's_density_g/cm³": 6.03}, "charge": "+1", "hydrogen_is": "a hydroxyl", "atoms_within_4_Å_of_the_defect_or_described_below,_by_their_numbers_in_this_cell,_xyz_in_Å": "H 153: 0.00 0.00 0.00; O 88: -0.23 -0.75 0.60; O 121: 0.31 1.35 -0.88; Zn 25: -0.06 0.00 -2.13; Zn 21: -2.14 -0.26 1.07; In 10: -0.19 2.33 1.11; In 13: 1.99 -0.63 1.74; Zn 58: 2.25 1.52 -0.40; O 83: 1.03 -1.79 -1.82; In 0: 0.19 -2.80 -0.19; O 72: 1.77 1.57 1.58; O 99: -1.62 1.25 2.25; O 116: 3.13 -0.23 -0.08; O 114: -3.15 -0.02 -0.61; O 73: -1.48 -1.17 -2.79; O 118: -1.62 3.13 -0.16; O 130: 1.93 -2.75 1.16; O 123: 0.70 -1.17 3.30; Zn 39: -2.61 -2.01 -1.52; Zn 53: 2.96 -1.41 -1.65; O 79: -0.92 -3.31 1.49; Zn 27: -3.09 2.00 -0.76; Zn 71: -0.67 0.31 3.73; Zn 38: -0.36 3.53 -1.65", "about_this_form": ["The film doesn't go back once this defect is undone, so its changes include a lasting rearrangement."], "nuclei": [{"nucleus": "²H of atom 153", "is": "a hydroxyl's H", "neighbours_(and_how_many_O_each_metal_has)": "nearest O at 0.993 and 1.64 Å; its O has Zn at 2.02 Å (4 O), In at 2.23 Å (6 O), In at 2.50 Å (6 O)", "C_Q_MHz": {"r²SCAN": 0.201, "LAK": 0.198, "HSE06": 0.202}, "η": {"r²SCAN": 0.04, "LAK": 0.04, "HSE06": 0.04}}, {"nucleus": "¹⁷O of atom 88", "is": "a hydroxyl's O", "neighbours_(and_how_many_O_each_metal_has)": "Zn at 2.02 Å (4 O), In at 2.23 Å (6 O), In at 2.50 Å (6 O); H at 0.993 Å", "from_the_defect_Å": 0.99, "in_the_perfect_film": "Zn at 1.92 Å (4 O), Zn at 2.01 Å (4 O), Zn at 2.04 Å (4 O), In at 2.09 Å (6 O)", "moved_from_there_Å": 1.14, "in_the_perfect_film_in_r²SCAN": {"C_Q_MHz": -2.19, "η": 0.92}, "C_Q_MHz": {"r²SCAN": -3.84, "LAK": -4.21, "HSE06": -3.86}, "η": {"r²SCAN": 0.71, "LAK": 0.61, "HSE06": 0.71}}, {"nucleus": "⁶⁷Zn of atom 39", "is": "the most changed metal within 4 Å", "neighbours": "O at 1.89, 1.90, 2.11 and 2.26 Å; nearest metal Zn at 2.85 Å", "from_the_defect_Å": 3.63, "in_the_perfect_film": "O at 1.92, 1.96, 2.04 and 2.15 Å; nearest metal Zn at 2.83 Å", "moved_from_there_Å": 0.36, "in_the_perfect_film_in_r²SCAN": {"C_Q_MHz": -25.1, "η": 0.67}, "C_Q_MHz": {"r²SCAN": 38.6, "LAK": 39.5, "HSE06": -40.2}, "η": {"r²SCAN": 0.99, "LAK": 0.98, "HSE06": 0.95}}], "other_atoms_within_4_Å": {"columns": "the atom (and its neighbours), its distance from the defect in Å, C_Q in MHz in the perfect film in r²SCAN, the same here in r²SCAN, LAK and HSE06, and η here in r²SCAN", "rows": ["O 121 (InZn3) 1.64 -2.83 -3.74 -3.62 -3.87 0.21", "Zn 25 (4 O) 2.14 -24.9 -27.1 -27.4 -28.5 0.60", "Zn 21 (4 O) 2.41 13.8 14.1 14.5 14.5 0.75", "In 10 (5 O) 2.59 153 -181 -179 -190 0.41", "In 13 (6 O, was 5 O) 2.72 205 -192 -191 -204 0.93", "Zn 58 (4 O) 2.74 27.1 24.5 25.0 25.0 0.67", "O 83 (In2Zn2) 2.75 2.12 2.39 2.24 2.54 0.41", "In 0 (6 O) 2.81 283 -207 -209 -219 0.34", "O 72 (In2Zn2) 2.84 -1.90 1.44 1.36 1.57 0.90", "O 99 (InZn3) 3.04 -1.12 1.22 -1.23 1.25 0.96", "O 116 (InZn3) 3.14 -1.21 -1.01 -0.89 -1.09 0.81", "O 114 (Zn4) 3.21 3.26 4.10 3.85 4.24 0.47", "O 73 (InZn3) 3.37 -2.21 -2.14 -2.04 -2.27 0.46", "O 118 (InZn3) 3.53 -1.73 1.56 1.44 -1.70 0.98", "O 130 (In4) 3.55 -2.14 -2.23 -2.10 -2.34 0.40", "O 123 (In2Zn2) 3.56 3.05 3.07 2.83 3.26 0.33", "Zn 53 (4 O) 3.67 8.8 8.0 8.1 8.1 0.21", "O 79 (In2Zn2) 3.74 3.53 3.42 3.13 3.64 0.53", "Zn 27 (4 O) 3.75 17.0 15.1 15.4 15.4 0.16", "Zn 71 (4 O) 3.80 18.6 -16.7 -17.0 -17.5 0.97", "Zn 38 (5 O) 3.91 -17.8 -21.1 -21.5 -22.0 0.32"]}, "run_times": ["r²SCAN ground state, with core levels and field gradients, in VASP, 2 runs (153 to 154 atoms): 362 to 1,027 s each on 16 vCPUs (AMD EPYC, Intel Xeon).", "LAK ground state, with core levels and field gradients, in VASP (154 atoms): 555 s on 16 vCPUs (Intel Xeon).", "HSE06 ground state, with core levels and field gradients, in VASP (154 atoms): 2,406 s on 16 vCPUs (AMD EPYC)."]}